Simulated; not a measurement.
{"step": "RuH(PF2)2(PF3)* → Ru(PF2)2(PF3)* + H*", "face": "Ru(0001)", "about": "Part of a network of reactions for the thermal atomic layer deposition of Ru on itself. The slab was cut from the crystal at rev-vdW-DF2's lattice (a = 2.711, c = 4.276 Å), and is 6.4 Å thick, with its lowest 50% of atoms held. In rev-vdW-DF2's tests of this slab with Cl, CO and an adatom, a finer k-mesh than the energies' moved an energy of adsorption by up to 0.01 eV (0.5%), a wider cell (where the site was the same) by 0.01 eV (0.6%), and more held layers by 0.07 eV (3.3%), where the percentages are of those energies' mean size.", "method": "Plane-wave PAW DFT in our DFT code. rev-vdW-DF2 made the structures and vibrations, from starts that learned potentials proposed, and r²SCAN+rVV10, optB88-vdW and RPBE are single points on those structures. optB88-vdW is close kin to rev-vdW-DF2, so their agreement shows little, and RPBE has no dispersion, so it binds large fragments too weakly. A star marks what is adsorbed. Each fragment is alone in its cell on a clean face, where a film that grows is crowded and rough. Energies are electronic, with no zero-point energy unless they say so. The slab is Ru100, with its lowest 50 atoms held, in a cell of 1.59 nm² by 25 Å, with a dipole correction. Its k-mesh is 2×2 shifted for structures and 3×3 shifted for energies, which are extrapolated from a Gaussian smearing of 0.2 eV. Each energy had a search for lower electronic states. rev-vdW-DF2's also tested for a magnet, and the other methods have spin only where it found one. Wavenumbers are with the slab held still, so by the reduced mass the stretch of a bond to one of its atoms is too low, by up to about half where that atom is much the lighter. Reactants and products are each at their lowest found, and apart, from runs that aren't among those timed here. Atoms count as bonded within 1.22 times the sum of their covalent radii plus 0.1 Å, and hollows of different stacking aren't told apart.", "search": "The learned potential PET-MAD began 18 scans and 40 guesses with the bonds half made, and refined the lowest, which it also tried at 24 other places. Another learned potential climbed from 32 copies of the lowest tops. DFT tried 2 of the lowest paths, and a lower one may exist. Moves between sites and conformers are taken to be faster than the step. One calculator jumped between all these structures, which is the likely cause of any warning on its trajectory's energy.", "known_errors": ["Against 15 barriers of small molecules on Ru, Rh, Ir and NiAl, derived from measurements (three are those of functionals that match molecular beams, one of them RPBE), the mean absolute error was 0.41 eV (46% of the mean size) in rev-vdW-DF2, 0.50 (55%) in r²SCAN+rVV10, 0.35 (39%) in optB88-vdW and 0.16 (18%) in RPBE. On average rev-vdW-DF2 put the 7 from the gas 0.56 eV (77%) too low, the 5 splittings on the surface 0.29 eV (31%) too low and the 3 recombinations 0.28 eV (22%) too high. In rev-vdW-DF2, 29 differences between them of over 0.2 eV (0.87 on average) were 58% off, and 86% had the right sign. So rev-vdW-DF2 missed our pass mark (0.2 eV and 25%, with differences under 50% off and 85% right in sign). RPBE met it. Trends between faces are barely tested. No measured case had a halogen, a precursor or a large ligand, or was on Mo or a silicide.", "In all 26 whole reactions that were checked against tabulated enthalpies (of metal halides, carbonyls and RuO₄), all four methods put the way from the gaseous precursor to the film too far uphill, by a mean 1.6 to 1.9 eV a molecule (47% to 57% of the mean size). Their spread doesn't show this error, and how it's shared among the steps is unknown.", "A random 162 steps were searched again on PET-MAD alone, about three times as hard and from another seed. In rev-vdW-DF2 its top was over 0.1 eV lower (about 14% of a typical barrier) in 24, and that much higher in 11. Only 10 of the lower ones were converged saddles that lead to the products, and those were at most 0.5 eV lower.", "As a test of the program alone, VASP made r²SCAN+rVV10 single points on the same structures for 1099 steps of smaller fragments without spin. Its barriers differed from our DFT code's by a mean 0.004 eV (0.6% of their mean size), and by at most 0.03."], "outcome": "The top is a saddle that was converged on DFT's forces, with a negative curvature along its mode. DFT relaxations from its two sides gave the structures before and after it. Those could stop at 0.05 eV/Å, so either may be a shelf and no true minimum.", "top_above_the_reactants_eV": {"rev-vdW-DF2": 0.19, "r²SCAN+rVV10": 0.21, "optB88-vdW": 0.18, "RPBE": 0.18, "range": "0.03 eV, 16% of their mean size (0.03 eV without RPBE)"}, "reaction_energy_eV": {"rev-vdW-DF2": -0.2, "r²SCAN+rVV10": -0.37, "optB88-vdW": -0.16, "RPBE": 0.09, "range": "0.46 eV, 224% of their mean size (0.21 eV without RPBE)", "signs": "differ, but only by RPBE's"}, "rates": {"about": "By transition-state theory, at kT/h over the highest in free energy of the top and the two sides, with no tunnelling, diffusion or count of equivalent paths. Where two fragments meet, a constant is per site, and is to be multiplied by both coverages. The adsorbate's atoms vibrate harmonically on a rigid slab, with imaginary modes and those under 50 cm⁻¹ raised to that, which understates the entropy of what is loosely bound.", "°C": [200, 300, 400], "forward": {"rev-vdW-DF2_zero_point_change_to_the_top_eV": -0.01, "rev-vdW-DF2_prefactor_over_the_top_at_300_°C_per_s": "9.0e+12", "log10_rate_constant_per_s": {"rev-vdW-DF2": [11.0, 11.4, 11.6], "r²SCAN+rVV10": [10.8, 11.2, 11.5], "optB88-vdW": [11.1, 11.4, 11.7], "RPBE": [11.1, 11.4, 11.7], "range": [0.3, 0.2, 0.2], "range_without_RPBE": [0.3, 0.2, 0.2]}}, "backward": {"rev-vdW-DF2_zero_point_change_to_the_top_eV": -0.01, "rev-vdW-DF2_prefactor_over_the_top_at_300_°C_per_s": "1.7e+13", "log10_rate_constant_per_s": {"rev-vdW-DF2": [9.2, 9.9, 10.4], "r²SCAN+rVV10": [7.1, 8.2, 9.0], "optB88-vdW": [9.7, 10.3, 10.8], "RPBE": [12.3, 12.5, 12.6], "range": [5.2, 4.3, 3.6], "range_without_RPBE": [2.6, 2.1, 1.8]}}}, "in_rev-vdW-DF2": {"apart": {"RuH(PF2)2(PF3)*": "Ru to 3 Ru; P to 3 Ru (×2); H to 1 Ru", "Ru(PF2)2(PF3)*": "Ru to 3 Ru; P to 1 Ru; P to 3 Ru (×2)", "H*": "H to 3 Ru"}, "along_the_path": {"before": {"eV_against_the_top_on_the_structures_mesh": -0.17, "parting_Ru1–H12_Å": 1.97, "bonded": "Ru to 3 Ru; P to 3 Ru (×2); H to 1 Ru"}, "top": {"eV_against_the_top_on_the_structures_mesh": 0.0, "parting_Ru1–H12_Å": 3.16, "bonded": "Ru to 3 Ru; P to 3 Ru (×2); H to 2 Ru"}, "after": {"eV_against_the_top_on_the_structures_mesh": -0.18, "parting_Ru1–H12_Å": 3.99, "bonded": "Ru to 3 Ru; P to 3 Ru (×2); H to 3 Ru"}}, "at_the_top": {"bonds_to_the_slab_Å": {"Ru1–Ru(s)": [2.59, 2.59, 2.81], "P7–Ru(s)": [2.31, 2.86, 2.86], "P10–Ru(s)": [2.31, 2.85, 2.85], "H12–Ru(s)": [1.81, 1.82]}, "own_bonds_Å": {"Ru1–P3": 2.22, "F2–P3": 1.57, "P3–F4": 1.58, "P3–F5": 1.57, "Ru1–P7": 2.27, "F6–P7": 1.62, "P7–F8": 1.61, "Ru1–P10": 2.28, "F9–P10": 1.61, "P10–F11": 1.62}, "bader_charge_e": -0.49, "bader_charges_e": {"Ru1": -0.02, "F2": -0.79, "P3": 2.4, "F4": -0.79, "F5": -0.78, "F6": -0.8, "P7": 1.45, "F8": -0.8, "F9": -0.8, "P10": 1.45, "F11": -0.8}, "work_function_eV": {"clean": 5.29, "with_it": 5.8}, "d_band_centre_of_the_bonded_atoms_when_clean_eV": -1.46, "largest_move_of_a_slab_atom_Å": 0.07, "wavenumbers_cm-1": "399i 18 29 36 44 45 74 76 114 153 156 165 168 173 177 179 181 241 246 276 348 350 357 377 382 387 488 718 723 726 740 829 838 850 984 1209", "structure_Å": "Ru1 0.00 0.00 2.11; F2 -0.26 1.55 4.99; P3 -0.22 0.12 4.31; F4 -1.53 -0.47 4.96; F5 0.84 -0.55 5.26; F6 2.13 2.24 3.09; P7 2.07 0.94 2.13; F8 3.09 0.08 3.03; F9 1.51 -2.72 3.02; P10 0.24 -2.27 2.13; F11 -0.85 -2.97 3.10; H12 -3.03 0.17 1.23; Ru(s) 1.63 -0.94 0.02; Ru(s) 0.25 1.48 -0.01; Ru(s) -1.15 -0.97 0.00; Ru(s) 2.97 1.41 0.05; Ru(s) 0.26 -3.28 0.05; Ru(s) -3.83 -0.94 0.02; Ru(s) -2.43 1.41 0.05"}}, "notes": ["Whatever has over nine atoms other than H is in a wider cell than the rest. Each energy is taken against its own cell's clean slab."], "doubts": ["Some of these results are doubtful; see the notes after them."], "notes_on_the_results": {"doubts": ["Ru(PF2)2(PF3)* has a ligand that touches its Ru only by another atom than the usual P, which is 3.34 Å away."]}, "run_times": ["a search for a fragment's poses with the learned potential PET-MAD (112 atoms): 1,100 s on 16 vCPUs (AMD EPYC).", "a search for a step's saddles with the learned potential PET-MAD (112 atoms): 1,003 s on 16 vCPUs (AMD EPYC).", "rev-vdW-DF2 search for a saddle and its ends in our DFT code, with the learned potential PET-MAD choosing the steps (112 atoms): 6,391 s on 16 vCPUs (Intel Xeon).", "rev-vdW-DF2 relaxation of a slab in our DFT code (100 atoms): 82 s on 16 vCPUs (AMD EPYC).", "rev-vdW-DF2 single point on a slab in our DFT code, with a search for lower electronic states, 3 runs (100 to 112 atoms): 47 to 1,490 s each on 16 vCPUs (AMD EPYC).", "r²SCAN+rVV10 single point on a slab in our DFT code, with a search for lower electronic states, 2 runs (100 to 112 atoms): 266 to 592 s each on 16 vCPUs (AMD EPYC).", "optB88-vdW single point on a slab in our DFT code, with a search for lower electronic states, 2 runs (100 to 112 atoms): 78 to 152 s each on 16 vCPUs (AMD EPYC).", "RPBE single point on a slab in our DFT code, with a search for lower electronic states, 2 runs (100 to 112 atoms): 54 to 91 s each on 16 vCPUs (AMD EPYC).", "searches for saddles and their ends with a learned potential, and not DFT (112 atoms): 28 s on one shared H100.", "rev-vdW-DF2 force constants of an adsorbate by finite differences in our DFT code, 2 runs (112 atoms): 1,199 to 3,364 s each on 16 vCPUs (AMD EPYC, Intel Xeon)."]}